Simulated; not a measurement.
{"formula": "SrErCuS3", "space_group": "Cmcm", "property": "surface energy and band edges", "of": {"face": "(0 1 1)", "termination": "Cu, with S at 0.60 Å beneath it as cut"}, "method": {"name": "r²SCAN on a slab, with HSE06 for the band edges that are marked so", "program": "our DFT code", "known_error": "In our tests on ten faces, ionisation energies were on average 0.4 eV off in HSE06 and 0.8 in r²SCAN, and up to 1.1 and 1.7 too low (MgO), and seven faces' affinities 0.3 and 0.4 eV off on average, and up to 0.9 and 1.2; the surface energy is untested."}, "notes": ["The band edges are the crystal's own, and leave out the face's states in the gap.", "The cut isn't flat, but goes round some atoms.", "The cut breaks 9.3 Sr–S (3.08 to 3.53 Å), 3.1 Cu–S (2.31 Å) and 3.1 Er–S (2.71 Å) bonds per nm², besides 6.2 Er–Cu (3.21 Å) contacts, for the two new faces together.", "The band edges leave out the 4f levels of Er, which may really lie in the gap and set the ionisation energy or the affinity.", "The slab is bare and stoichiometric. A learned potential (PET-OMat) chose its cut and starting positions, from which r²SCAN relaxed it, with its middle held. A reconstruction may have been missed.", "The remaining notes are on the crystal's structure and ground state.", "Er is calculated as trivalent, with its 4f electrons held in the core, so their moment and levels are left out. Its PAW file is pslibrary's, regenerated with an added f projector that was set by agreement with VASP.", "r²SCAN puts Cu's and Ag's filled d levels too high, so such a compound's gap is typically 0.6 to 1.1 eV too narrow, and can close."], "structure": {"cell": {"a": 3.91, "b": 12.998, "c": 10.105}, "sites": [["Sr", "4c", 0, 0.2517, 0.25], ["Er", "4a", 0, 0, 0], ["Cu", "4c", 0, 0.5277, 0.25], ["S", "4c", 0, 0.9249, 0.25], ["S", "8f", 0, 0.3646, 0.5675]], "relaxed_in": "r²SCAN", "starting_structure": "a measured one from the Crystallography Open Database", "slab": {"atoms": 60, "thickness_A": 19.9, "surface_cell": {"a": 3.91, "b": 16.46, "gamma": 90.0}}}, "values": {"surface_energy_J_per_m2": 0.61, "ionisation_energy_eV": 5.48, "electron_affinity_eV": 3.93, "ionisation_energy_hse06_eV": 6.06, "electron_affinity_hse06_eV": 3.82, "gap_at_face_eV": 0.89, "filled_surface_states_above_valence_top_eV": 0.67, "tensile_surface_stress_averaged_over_directions_N_per_m": 1.2, "outer_atoms_move_out_from_slab_middle_A": {"Cu": -0.28}}, "ground_state": {"method": "r²SCAN", "program": "our DFT code", "energy_above_hull_meV_per_atom": 0, "magnetic_order_without_4f_moments": "none"}, "run_times": {"this_property": ["The learned potential PET-OMat, first guess at the structure, which DFT may not use (12 atoms): 10 s on 4 vCPUs (AMD EPYC).", "The learned potential PET-OMat, screening and relaxations of candidate slabs, 3 runs (at most 128 atoms): from 54 s (1 face) to 5.7 min (13 faces) on 16 vCPUs (AMD EPYC), summing to 7.5 min.", "Our DFT code, r²SCAN relaxation in a fixed cell, 6 runs (cell with vacuum): from 24 s (48 atoms, 4 k-points, 4 steps) to 89 s (72 atoms, 10 k-points, 7 steps) on 16 vCPUs (AMD EPYC), summing to 4.5 min.", "Our DFT code, r²SCAN single point, 7 runs (cell with vacuum): from 15 s (48 atoms, 4 k-points) to 59 s (72 atoms, 12 k-points) on 16 vCPUs (AMD EPYC), summing to 4.0 min.", "Our DFT code, r²SCAN single point, 6 runs: from 19 s (12 atoms, 54 k-points) to 73 s (36 atoms, 5 k-points, cell with vacuum) on 4 vCPUs (Intel Xeon), summing to 4.7 min.", "Our DFT code, r²SCAN single point with band energies, 3 runs (cell with vacuum): from 75 s (72 atoms, 6 k-points, bands at 14 k-points) to 3.0 min (72 atoms, 12 k-points, bands at 21 k-points) on 16 vCPUs (AMD EPYC), summing to 5.8 min.", "Our DFT code, r²SCAN single point with band energies, 2 runs (12 atoms, bands at 1 k-point): 12 s (24 k-points) and 13 s (48 k-points) on 4 vCPUs (Intel Xeon).", "Our DFT code, HSE06 single point, 4 runs: from 46 s (12 atoms, 48 k-points) to 1.8 h (48 atoms, 4 k-points, cell with vacuum) on 16 vCPUs (AMD EPYC), summing to 2.5 h.", "Together these used 46 vCPU-hours.", "These runs were for 3 cuts of its faces together."]}}